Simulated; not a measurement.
{"series": "Films of Os2Al3 (Os2Al3 type) with diffuse faces", "what_changes": "the face and the current's direction", "about": "These values are gathered from the members' own records, and the series may have further members that aren't given here. A pair of members is compared in the methods that have both. The methods disagree on it if two put it in opposite orders, each by more than any stated margin, and it's otherwise too close to tell if one is within that margin. Signs are counted likewise. A percentage is null where the mean size is within the margin. Agreement between methods doesn't show that they're right.", "quantities": [{"quantity": "the resistivity at 10 nm and 295 K, in µΩ cm", "methods_and_checks": ["Plane-wave PAW DFT, on perfect crystals, each at its functional's own 0 K lattice. Each film or square line is a flawless single crystal at 295 K, with the bulk's bands, and with walls that are assumed to scatter every electron diffusely. Grain boundaries, liners, surface states and confinement are left out, so the narrowest widths only show that model's limit. It's solved in the relaxation-time approximation, in which each state takes the transport time of the nearest patch of the Fermi surface in the bulk's full Boltzmann solution for scattering by phonons. A mean is over 192 evenly spread orientations, as for long grains in series. This model passed its lab check on elemental metals' films. With diffuse faces the main method differed from 16 measured rises in resistivity of thin single-crystal films, of 6 elemental metals and nearly all from one laboratory, by 39% on average (12 too low), where our limit for passing is 50%, and gave about half of the one magnet's. It differed from 12 less certain values by a factor of 1.5 on average. An earlier study of this model missed a stricter limit on more films. Lines are unchecked. No compound has a firm check. The indices count a conventional cell whose a, b and c are 3.11, 3.11 and 14.17 Å."], "members": [{"member": "(001), with the current along [100]", "r²SCAN": 11.5, "PBEsol": 11.7, "RPBE": 12.9, "r²SCAN with spin–orbit coupling": 17.1}, {"member": "(001), with the current at right angles to [100]", "r²SCAN": 11.5, "PBEsol": 11.7, "RPBE": 12.9, "r²SCAN with spin–orbit coupling": 17.1}, {"member": "(100), with the current along [010]", "r²SCAN": 14.6, "PBEsol": 14.6, "RPBE": 16.0, "r²SCAN with spin–orbit coupling": 22.2}, {"member": "(100), with the current at right angles to [010]", "r²SCAN": 65.0, "PBEsol": 63.8, "RPBE": 73.8, "r²SCAN with spin–orbit coupling": 93.8}, {"member": "(110), with the current along [1-10]", "r²SCAN": 18.6, "PBEsol": 18.7, "RPBE": 20.3, "r²SCAN with spin–orbit coupling": 20.8}, {"member": "(110), with the current at right angles to [1-10]", "r²SCAN": 63.4, "PBEsol": 62.5, "RPBE": 72.2, "r²SCAN with spin–orbit coupling": 91.6}, {"member": "(101), with the current along [010]", "r²SCAN": 14.6, "PBEsol": 14.5, "RPBE": 15.9, "r²SCAN with spin–orbit coupling": 22.1}, {"member": "(101), with the current at right angles to [010]", "r²SCAN": 61.8, "PBEsol": 61.0, "RPBE": 70.5, "r²SCAN with spin–orbit coupling": 89.0}, {"member": "(111), with the current along [1-10]", "r²SCAN": 18.5, "PBEsol": 18.6, "RPBE": 20.3, "r²SCAN with spin–orbit coupling": 20.8}, {"member": "(111), with the current at right angles to [1-10]", "r²SCAN": 62.6, "PBEsol": 61.7, "RPBE": 71.3, "r²SCAN with spin–orbit coupling": 90.3}], "agreement": {"margin": 0.3, "all methods": {"on_each_member's_sign": {"agree": 10, "disagree": 0}, "on_each_pair's_order": {"agree": 38, "disagree": 4, "too_close_to_tell": 3}}, "PBEsol against r²SCAN": {"on_each_member's_sign": {"agree": 10, "disagree": 0}, "on_each_pair's_order": {"agree": 42, "disagree": 0, "too_close_to_tell": 3}, "mean_difference": -0.33, "mean_absolute_difference_as_percent_of_the_mean_size": 1.3, "mean_absolute_difference_in_changes_between_members_as_percent_of_their_mean_size": 2.3}, "RPBE against r²SCAN": {"on_each_member's_sign": {"agree": 10, "disagree": 0}, "on_each_pair's_order": {"agree": 42, "disagree": 0, "too_close_to_tell": 3}, "mean_difference": 4.4, "mean_absolute_difference_as_percent_of_the_mean_size": 12.9, "mean_absolute_difference_in_changes_between_members_as_percent_of_their_mean_size": 14.5}, "r²SCAN with spin–orbit coupling against r²SCAN": {"on_each_member's_sign": {"agree": 10, "disagree": 0}, "on_each_pair's_order": {"agree": 38, "disagree": 4, "too_close_to_tell": 3}, "mean_difference": 14.3, "mean_absolute_difference_as_percent_of_the_mean_size": 41.7, "mean_absolute_difference_in_changes_between_members_as_percent_of_their_mean_size": 48.6}}}]}